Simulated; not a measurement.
{"formula": "Y2ReO5", "space_group": "I4/m", "property": "relaxed structure and formation energy", "method": {"name": "r²SCAN", "program": "dft", "known_error": "On oxides and halides in our tests, it missed measured formation enthalpies by 0.07 eV per atom and volumes by 1% on average. Its competing phases and elements may have used any of our builds. Put on one zero, their energies agreed within 0.13 meV per atom in nine of ten, but about one magnetic run in fifty ended in another state."}, "notes": ["A learned potential took the relaxation's first steps, and DFT finished it. No distortion of lower symmetry was looked for, except any that an order of spins or orbitals brings, so the crystal may be unstable against one.", "The values with spin–orbit coupling rest on a further run, with no atom moved. All the others leave it out.", "The hull is built from a list of measured and predicted phases of these elements, in the same method. Most of those were relaxed by a learned potential and then loosely by DFT, which in a few left the potential's cell as it was.", "In our tests the cohesive energies of 22 transition metals missed by 0.4 eV per atom on average, and a compound carries its elements' errors in proportion.", "A label such as O1 counts that element's sites, in the structure's order.", "The formation energy is relative to hcp Y (ferromagnetic in r²SCAN, unlike the real metal; the moments lower that metal by about 40 meV per Y atom), hcp Re and O₂ molecules.", "The gap in r²SCAN is typically 20 to 30% too narrow, by our tests.", "With spin–orbit coupling a gap in r²SCAN is usually too narrow, so it needn't be nearer the real one than the gap without."], "values": {"formation_energy_eV_per_atom": -3.073, "energy_above_hull_meV_per_atom": 13, "cohesive_energy_eV_per_atom": 6.82, "band_gap_eV": 1.33, "gap_is_direct": false, "least_direct_gap_eV": 1.36, "density_g_per_cm3": 7.04, "volume_Å3_per_atom": 13.09, "magnetic_order": "none", "formation_energy_with_spin_orbit_eV_per_atom": -3.064, "band_gap_with_spin_orbit_eV": 1.18, "least_direct_gap_with_spin_orbit_eV": 1.23, "dimensions_of_bonding": 3, "is_polar": false, "nearest_neighbours_Å": {"Re–O": 1.91, "Y–O": 2.27}, "neighbours": {"Y": "8 O at 2.27 to 2.48 Å [YO₈ cube]", "Re": "4 O at 1.91 Å and 1 Re at 2.21 Å [ReO₄, all to one side, with angles of 88 and 157°]", "O1": "4 Y at 2.27 Å", "O2": "1 Re at 1.91 Å and 3 Y (1 at 2.38, 1 at 2.46 and 1 at 2.48 Å)"}, "shortest_distances_of_other_pairs_Å": {"Y–Re": 3.38, "Y–Y": 3.52}, "lowest_mixture_of_other_formulas": [{"formula": "Y5Re2O12", "space_group": "C2/m", "share_of_atoms": 0.95, "formation_energy_eV_per_atom": -3.183, "structure_is_from": "the Materials Project"}, {"formula": "ReO2", "space_group": "Pbcn", "share_of_atoms": 0.037, "formation_energy_eV_per_atom": -1.644, "structure_is_from": "the Materials Project"}, {"formula": "Re", "share_of_atoms": 0.013}], "energy_above_that_mixture_meV_per_atom": 13}, "structure": {"cell": {"a": 8.573, "c": 5.699}, "sites": [["Y", "8h", 0.1023, 0.3218, 0], ["Re", "4e", 0, 0, 0.306], ["O", "4d", 0, 0.5, 0.25], ["O", "16i", 0.0991, 0.8051, 0.2397]], "relaxed_in": "r²SCAN", "before_relaxation": {"source": "a calculated one from the Open Quantum Materials Database", "space_group": "I4/m", "cell": {"a": 8.596, "c": 5.68}, "sites": [["Y", "8h", 0.1018, 0.3214, 0], ["Re", "4e", 0, 0, 0.3058], ["O", "4d", 0, 0.5, 0.25], ["O", "16i", 0.1, 0.8035, 0.2408]]}}, "notes_on_the_results": {"notes": ["Through its 8 O, Y shares edges with 9 Y and 2 Re, and corners with 2 Re. Through its 4 O, Re shares edges with 4 Y, and corners with 4 Y.", "Another structure of this formula, one from the Materials Project in space group P4/n, lies 9 meV per atom below the crystal. That structure has a formation energy of −3.082 eV per atom and 12.7 Å³ per atom, and is listed with 32 atoms in its primitive cell. On its own mesh of k-points, that structure's gap is 1.2 eV in r²SCAN.", "The relaxed crystal is itself among the listed phases, one built by analogy with a form of La₂ReO₅.", "No moments survive from a start with parallel spins.", "The band gap is indirect, from a point near k = (0.5, 0.5, 0.44) to Γ. The least direct gap lies at the zone-boundary point k = (0.5, 0.5, 0.5). Here k is in the reciprocal axes of the conventional cell."]}, "run_times": {"relaxation_and_ground_state": ["The learned potential PET-MAD, first guess at the structure, which DFT may not use (16 atoms): 19 s on 4 vCPUs (Intel Xeon).", "r²SCAN single point, 3 runs (16 atoms): from 5 s (32 k-points) to 16 s (180 k-points) on 4 vCPUs (Intel Xeon), summing to 35 s.", "r²SCAN relaxation (16 atoms, 45 k-points, 6 steps): 15 s on 4 vCPUs (Intel Xeon).", "r²SCAN single point with band energies, 3 runs (16 atoms, 45 k-points): from 8 s (bands at 17 k-points) to 13 s (bands at 30 k-points) on 4 vCPUs, summing to 31 s.", "r²SCAN+SOC single point with band energies, 2 runs (16 atoms, 32 k-points): 6 s (with a search for the band edges over many further k-points) and 10 s (bands at 9 k-points) on 16 vCPUs.", "Together these used 11 vCPU-minutes."]}}